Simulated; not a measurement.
{"formula": "Cs2ZrI2Br4", "space_group": "I4/mmm", "property": "refractive index and optical absorption", "method": {"name": "r²SCAN+rVV10 by independent particles, moved to HSE06's gap, without excitons, local fields, phonons or spin–orbit coupling", "program": "dft", "known_error": "In our tests on 54 crystals with direct gaps over 1.2 eV, it missed the refractive index measured below the gap by 3% on average, while Abbe numbers were about a quarter too high, and absorption near the edge was often only half the measured."}, "notes": ["If p, d or f levels of I form a band edge, spin–orbit coupling mixes them, which can brighten a weak or forbidden transition, though not one that parity forbids, and can shrink the spread between polarisations.", "The onsets share the error of HSE06's gap. In our tests on 150 semiconductors to which it gave 1 to 4 eV, HSE06 missed the measured gap by 0.3 eV on average, and was up to about 1 eV too narrow in ionic ones.", "The remaining notes are on the crystal's structure and ground state.", "The gap of a halide in r²SCAN+rVV10 is typically 25 to 35% too narrow, by our tests.", "With spin–orbit coupling a gap in r²SCAN+rVV10 is usually too narrow, so it needn't be nearer the real one than the gap without."], "caution": "Some of these results are doubtful; see the notes after them.", "structure": {"cell": {"a": 7.865, "c": 11.05}, "sites": [["Cs", "4d", 0, 0.5, 0.25], ["Zr", "2a", 0, 0, 0], ["I", "4e", 0, 0, 0.2602], ["Br", "8h", 0.2362, 0.2362, 0]], "relaxed_in": "r²SCAN+rVV10", "starting_structure": "a calculated one from the Alexandria database"}, "values": {"refractive_index_at_long_wavelengths": 1.98, "electronic_permittivity": 3.94, "refractive_index_at_589_nm": 2.08, "refractive_index_at_589_nm_by_polarisation": {"across c": 2.05, "along c": 2.15}, "birefringence_at_long_wavelengths": 0.068, "birefringence_at_589_nm": 0.101, "abbe_number": 12, "onset_of_direct_absorption_at_1_per_μm_eV": 3.3, "onset_above_band_gap_eV": 0.17, "onset_of_direct_absorption_at_10_per_μm_eV": 3.48, "direct_absorption_at_589_nm_per_μm": 0, "efficiency_of_an_ideal_solar_cell_0.5_μm_thick_by_direct_absorption_percent": 2.3}, "ground_state": {"method": "r²SCAN+rVV10", "program": "dft", "energy_above_hull_meV_per_atom": 7, "magnetic_order": "none"}, "notes_on_the_results": {"notes": ["Every transition is moved up by 0.66 eV, which makes the least direct gap 3.15 eV, as in HSE06. The band gap in HSE06 is 3.13 eV, and without phonons nothing is absorbed between the two.", "The transition across r²SCAN+rVV10's least direct gap, at Γ, is forbidden or nearly so: its Kane energy 2|p|²/m is under 0.01 eV. The first transition at that point whose mean Kane energy is 1 eV or more lies 0.30 eV higher.", "Some polarisation reaches 1 per μm at 3.27 eV, and at 3.38 eV all of them do, a spread of 0.10 eV. By axis, it is first reached at 3.27 eV across c and 3.38 eV along c.", "Up to 10 eV, the mean ε₂, smoothed by 0.1 eV, has 6 peaks, of which the lowest in energy and the most prominent are 4.6 at 3.7 eV, 3.4 at 4.6 eV, 3.7 at 5.7 eV and 5.4 at 7.9 eV.", "Sunlight (AM1.5G) offers 1.2 mA/cm² above the band gap of 3.13 eV, of which a film 500 nm thick on a mirror, with no reflection at its front, absorbs 0.9. With only the radiative loss of a perfect absorber with that gap, a film's efficiency would be 2.3%.", "Spin–orbit coupling, which is left out, narrows the least direct gap by 0.26 eV, and may move the onsets by as much."]}, "run_times": {"this_property": ["HSE06 single point with band energies (9 atoms, 3×3×3 k-mesh, bands at 4 k-points): 13 s on 16 vCPUs (AMD EPYC).", "r²SCAN+rVV10 single point with independent-particle optics (9 atoms, 75 k-points, 109 bands, k·p interpolation between the k-points): 28 s on 4 vCPUs (AMD EPYC).", "r²SCAN+rVV10 single point with independent-particle optics (9 atoms, 75 k-points, 1 k-point for the optics, 25 empty bands): 13 s on 4 vCPUs (AMD EPYC).", "Together these used 6.2 vCPU-minutes."]}}